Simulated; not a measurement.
{"formula": "TaVMn2Fe2Ge2", "space_group": "P-4m2", "property": "Bader charges", "method": {"name": "r²SCAN, with Bader's analysis of the density", "program": "our DFT code", "known_error": "In our tests on over 100 crystals, our DFT code's and VASP's mean charges of an element differed by 0.01 e in the median, and by about 0.3 e at most, in perchlorates, where our DFT code's match a calculation with all the electrons."}, "notes": ["A Bader charge is not an oxidation state: in a salt it's usually smaller, and in an alloy it also counts how the atoms share the space.", "Our own script averages the atoms' charges, and gives any maximum of the density on a bond between two like atoms of a non-metal or metalloid to those atoms.", "Electrons between the atoms, as in an electride, count as an atom's unless the density has a maximum there.", "The values leave out spin–orbit coupling.", "The remaining notes are on the crystal's structure and ground state.", "r²SCAN puts the magnetic metals Cr, Fe and Co too low in energy beside many of their compounds, so one that has been made can seem unstable, most of all where that element is among its competing phases.", "r²SCAN can give a metal moments that are too large, or that the real one lacks, and can choose the wrong order."], "caution": "The crystal's structure or ground state is in some doubt; see the notes after the results.", "structure": {"cell": {"a": 3.78, "c": 7.684}, "sites": [["Ta", "1a", 0, 0, 0], ["V", "1c", 0.5, 0.5, 0.5], ["Mn", "2g", 0, 0.5, 0.2602], ["Fe", "2g", 0, 0.5, 0.7416], ["Ge", "1b", 0.5, 0.5, 0], ["Ge", "1d", 0, 0, 0.5]], "relaxed_in": "r²SCAN", "starting_structure": "a calculated one from the Open Quantum Materials Database"}, "values": {"mean_charges_e": {"Ta": 0.78, "V": 0.8, "Mn": 0.21, "Fe": -0.12, "Ge": -0.89}, "mean_basin_volumes_Å3": {"Ta": 14.9, "V": 10.9, "Mn": 12.1, "Fe": 12.9, "Ge": 17.0}}, "ground_state": {"method": "r²SCAN", "program": "our DFT code", "energy_above_hull_meV_per_atom": 141, "magnetic_order": "ferrimagnetic", "kind_of_order_is_decided_in_this_method": false}, "notes_on_the_results": {"notes": ["The remaining notes are on the crystal's structure and ground state.", "The crystal's relaxation moved far from the starting structure.", "The magnetic order is undecided, since the lowest states are too close to rank with confidence."]}, "run_times": {"this_property": ["Our DFT code, r²SCAN single point with Bader charges (8 atoms, 784 k-points, spin-polarised): 2.5 min on 4 vCPUs (AMD EPYC)."]}}